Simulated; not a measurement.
{"formula": "Nb2Au", "space_group": "I4/mmm", "property": "optical response and colour of a metal", "method": {"name": "r²SCAN", "program": "dft", "known_error": "In our tests on 21 metals, its reflectance near 633 nm missed the measured one by 4 percentage points in the median, but by 19 to 28 in copper, TiN and AuAl₂, and in an earlier test by 38 in VN."}, "notes": ["The spectrum is that of independent particles, without local fields or spin–orbit coupling. The free electrons' damping isn't calculated, but taken as 0.1 eV. The transitions between bands are smeared by 0.1 eV, and their lifetimes, which would smooth peaks and dips, are left out.", "A reflectance is a flat surface's at normal incidence, and the colour is that of its mirror reflection in daylight. They and ε are means over polarisations. The film is free-standing and has that mean ε, and the sunlight is AM1.5G. The sphere is far smaller than the wavelength, and a value for a range is a mean over photon energy.", "r²SCAN puts the filled d bands of Au too high, so any transitions from them begin too low, in a true metal by some tenths of an eV.", "The lowest plasmon is taken as the first energy at which ε₁ rises through zero with an ε₂ under 2, or under 5 if that zero is sharp. The strongest peak of energy loss can lie far higher. Over 8 eV ε₁ often grazes zero, so the plasmon can be many eV wide, and another zero could have counted. Its energy hasn't been tested against measurement."], "structure": {"cell": {"a": 2.806, "c": 13.444}, "sites": [["Nb", "4e", 0, 0, 0.3356], ["Au", "2a", 0, 0, 0]], "relaxed_in": "r²SCAN", "starting_structure": "a calculated one from the Alexandria database"}, "values": {"unscreened_plasma_energy_of_free_electrons_eV": 6.05, "least_unscreened_plasma_energy_over_polarisations_eV": 5.47, "polarisation_of_plasmon_and_onset": "across c", "lowest_plasmon_eV": 14.64, "interband_onset_eV": null, "reflectance_percent": {"450 nm": 56, "550 nm": 60, "633 nm": 62, "650 nm": 62}, "permittivity_at_633_nm": {"ε1": -5.5, "ε2": 27}, "interband_ε2": {"0.5 eV": 44, "0.75 eV": 42, "1 eV": 43, "1.25 eV": 40, "1.5 eV": 39, "2 eV": 26, "3 eV": 16, "5 eV": 10}, "plasmonic_quality_−ε1/ε2_at_633_nm": 0.21, "colour_CIELAB": {"L*": 82, "a*": 0, "b*": 4, "C*": 4}, "sunlight_absorbed_by_an_opaque_piece_percent": 35, "daylight_through_a_10_nm_film_percent": 17, "width_of_hyperbolic_range_eV": 0.0, "absorption_of_a_small_sphere_in_water_um2_per_um3": {"400 to 700 nm": 13, "700 to 1350 nm": 3.7}, "mean_interband_ε2_from_800_to_2500_nm": 42}, "ground_state": {"method": "r²SCAN", "program": "dft", "energy_above_hull_meV_per_atom": 22, "magnetic_order": "none"}, "notes_on_the_results": {"notes": ["The free electrons' plasma energy is 6.05 eV (6.3 across c and 5.5 along c). The plasmon is given for light polarised across c, where the crystal conducts best. That polarisation's ε₁ first rises through zero at 3.55 eV, but with an ε₂ of 18 that is too damped to count as a plasmon. The lowest zero that is sharp, or has little loss, is the plasmon at 14.64 eV.", "For light polarised across c, the ε₂ of the transitions between bands is already over 1 at 0.3 eV, the lowest energy that is looked at, so no onset is given. A clear window, in which it stays under 1 just above the plasmon, is looked for only where the plasmon lies under 5 eV.", "At 633 nm, depending on the polarisation, it reflects 64% across c and 58% along c, a contrast of 6 points.", "The absorption of a small sphere of it in water has no strong, clear peak between 0.5 and 5 eV, but rises to 47 μm² per μm³ by 5 eV. The sphere's plasmon needs ε₁ near −3.5 and a small ε₂.", "From 3.61 eV to 4.17 eV, ε₁ is negative for one polarisation and positive for another, and that is the widest of several such stretches. But to count as hyperbolic it has to be larger in size than ε₂ in both, and no such range is 0.05 eV wide. Within that stretch it comes nearest at 3.73 eV, where ε is −1.7 + 20i across c and 0.98 + 12i along c.", "The remaining notes are on the crystal's structure and ground state.", "Another structure of this formula, one from Alexandria in space group Fmmm, lies 13 meV per atom below the crystal."]}, "run_times": {"this_property": ["r²SCAN single point with independent-particle optics (3 atoms, 1,125 k-points, 51 bands, k·p interpolation between the k-points): 30 s on 4 vCPUs (Intel Xeon)."]}}